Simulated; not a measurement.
{"formula": "Na3Hg2", "space_group": "P4_2/mnm", "property": "orbital make-up of the electronic states", "method": {"name": "r²SCAN, with Löwdin's projections of the states", "program": "our DFT code", "known_error": "In our tests on 61 crystals, our DFT code and VASP agreed within 0.05 eV on a centre and 1 point on a share nine times in ten, but another choice of orbitals often changes a share by 10 to 60% of itself, and typically moves a centre by 0.1 eV, or by 0.3 for an early metal's d and 0.7 for a metal's p."}, "notes": ["Our DFT code projects the states on free atoms' orbitals, made orthogonal by Löwdin's method, and our own script averages over energy, so counts and shares are approximate.", "A shell's centre is the mean energy of the middle 80% of its filled states, over all its element's atoms, and its marks are the means around their 10% and 90% points. Its count includes its share of the bonds, so a formally empty shell has one too.", "Energies are from the Fermi level, and states are counted down to −17 eV. A shell may have gaps between its marks, so its centre is a mean and needn't be a level. Weight in a distant band can pull a mark far out, and the centre too.", "Densities of states are of both spins, and are converged to about 5%, except beside narrow peaks and in dips. Those at the Fermi level are averaged over about 0.1 eV, so beside a steep edge they take in its tail.", "These states are calculated without spin–orbit coupling, which would split Hg 5d."], "caution": "Some of these results are doubtful; see the notes after them.", "structure": {"cell": {"a": 8.447, "c": 7.703}, "sites": [["Na", "4d", 0, 0.5, 0.25], ["Na", "4f", 0.1408, 0.1408, 0], ["Na", "4g", 0.2949, 0.7051, 0], ["Hg", "8j", 0.3739, 0.3739, 0.1914]], "relaxed_in": "r²SCAN", "starting_structure": "a measured one from the Crystallography Open Database"}, "values": {"filled_shells": {"Hg 5d": {"electrons_per_atom": 10.0, "centre_eV": -7.61, "lower_mark_eV": -8.2, "upper_mark_eV": -7.1}}, "states_at_the_fermi_level_per_eV_per_atom": 0.35, "mean_states_per_eV_per_atom_in_ranges_from_the_fermi_level": {"−1.5 to 0 eV": 0.32, "−0.3 to 0 eV": 0.43, "0 to 0.3 eV": 0.44, "0 to 1.5 eV": 0.41}, "shares_at_the_fermi_level_percent": {"Hg 5d": 1, "the rest": 99}, "states_at_the_fermi_level_per_eV_per_atom_of_its_element": {"Hg 5d": 0.006}}, "ground_state": {"method": "r²SCAN", "program": "our DFT code", "energy_above_hull_meV_per_atom": 0, "magnetic_order": "none"}, "notes_on_the_results": {"notes": ["Within 1.5 eV of the Fermi level the density of states, per eV and atom and averaged over about 0.1 eV, is highest (0.51) at +0.30 eV. Within 1.5 eV of the Fermi level it is lowest (0.25) at −0.55 eV.", "The rest of the states lies in shells that aren't named, such as most elements' outer s, or in no orbital, as between the atoms. At the Fermi level it is so large that the named shells are a poor description. Most metals' empty p shells aren't projected on, so their neighbours' counts and shares take in part of that weight.", "The remaining notes are on the crystal's structure and ground state.", "Learned potentials relaxed some other structures of this formula and put them higher, and DFT didn't calculate them, so one may still be lower."]}, "run_times": {"this_property": ["Our DFT code, r²SCAN single point with density of states (20 atoms, 5×5×5 k-mesh, 576-point k-mesh for the density of states): 36 s on 16 vCPUs (AMD EPYC)."]}}